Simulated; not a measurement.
{"formula": "C6H3Br3N2", "space_group": "Pca2_1", "property": "band gap", "method": {"name": "HSE06, without phonons or spin–orbit coupling, but for the values that name the coupling", "program": "dft", "known_error": "In our tests on crystals of molecules or rare-gas atoms, HSE06's gap was 2 to 4.6 eV narrower than our G₀W₀'s and 3.8 narrower than one measured band gap, though 0.3 above one edge of absorption."}, "notes": ["HSE06's band edges were sought on its k-mesh, at points where the ground state's bands lie at or near their edges, and where its own levels pointed to a narrower gap. So a place that symmetry doesn't fix is usually taken from those bands, and is only rough.", "Coordinates of k are in the reciprocal axes of the conventional cell."], "structure": {"cell": {"a": 7.612, "b": 7.039, "c": 15.583}, "sites": [["C", "4a", 0.0938, 0.1229, 0], ["C", "4a", 0.1097, 0.4108, 0.3086], ["C", "4a", 0.1589, 0.2808, 0.0406], ["C", "4a", 0.1739, 0.3269, 0.6805], ["C", "4a", 0.207, 0.3737, 0.2502], ["C", "4a", 0.2194, 0.0226, 0.1126], ["H", "4a", 0.024, 0.445, 0.3606], ["H", "4a", 0.0611, 0.2469, 0.7045], ["H", "4a", 0.1228, 0.4555, 0.6505], ["N", "4a", 0.1321, 0.9625, 0.0454], ["N", "4a", 0.2418, 0.2137, 0.1137], ["Br", "4a", 0.0286, 0.8891, 0.3966], ["Br", "4a", 0.1474, 0.5393, 0.0171], ["Br", "4a", 0.1908, 0.8684, 0.6993]], "relaxed_in": "r²SCAN+rVV10", "starting_structure": "a measured one from the Crystallography Open Database"}, "values": {"band_gap_eV": 4.68, "gap_type": "indirect", "valence_top_at": "zone-boundary point k = (0, 0.5, 0)", "conduction_bottom_at": "zone-boundary point k = (0.5, 0.5, 0)", "least_direct_gap_eV": 4.71, "least_direct_gap_at": "near k = (0.33, 0.5, 0)", "band_gap_with_spin_orbit_eV": 4.68}, "ground_state": {"method": "r²SCAN+rVV10", "program": "dft", "energy_above_hull_meV_per_atom": 469, "band_gap_eV": 3.75, "magnetic_order": "none"}, "notes_on_the_results": {"notes": ["Spin–orbit coupling doesn't change the gap in r²SCAN on this structure, and so is taken not to change HSE06's."]}, "run_times": {"this_property": ["HSE06 single point with band energies (56 atoms, 8 k-points, bands at 5 k-points): 74 s on 32 vCPUs (Intel Xeon).", "r²SCAN single point, 2 runs (56 atoms): 26 s (18 k-points) and 32 s (48 k-points) on 16 vCPUs (Intel Xeon).", "r²SCAN single point with band energies, 2 runs (56 atoms, 18 k-points): 33 s (bands at 15 k-points) and 34 s (bands at 23 k-points) on 16 vCPUs (Intel Xeon).", "r²SCAN+SOC single point with band energies (56 atoms, 18 k-points, with a search for the band edges over many further k-points): 5.5 min on 16 vCPUs (Intel Xeon).", "Together these used 2.7 vCPU-hours.", "Of these, the runs added for a study of the band edges with spin–orbit coupling (methods run: r²SCAN, r²SCAN+SOC) used 2.0 vCPU-hours.", "A calculation may also rest on runs that weren't added for it."]}}